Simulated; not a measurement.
{"step": "Ru(dmbd)(CO)3* → Ru(CH3C(CH)C(CH2)CH3)(CO)3* + H*", "abbreviations": {"dmbd": "2,3-dimethylbutadiene, C6H10"}, "face": "CsCl-type RuSi(110)", "about": "Part of a network of reactions for the thermal atomic layer deposition of RuSi on itself. The slab was cut from the crystal at rev-vdW-DF2's lattice (a = 2.931 Å), and is 6.3 Å thick, with its lowest 50% of atoms held and Ru and Si outermost. In rev-vdW-DF2 it had the lowest surface energy of 8 endings of 5 low-index faces that aren't polar, each in its smallest cell, at chemical potentials midway between those of the film's equilibria with its two neighbouring solids. In rev-vdW-DF2's tests of this slab with Cl, CO and an adatom, a finer k-mesh than the energies' moved an energy of adsorption by up to 0.03 eV (1.5%), a wider cell (where the site was the same) by 0.02 eV (1.1%), and more held layers by 0.04 eV (2.2%), where the percentages are of those energies' mean size. The film is taken to be this form of the crystal, though it may grow in another, or be amorphous.", "method": "Plane-wave PAW DFT in our DFT code. rev-vdW-DF2 made the structures and vibrations, from starts that learned potentials proposed, and r²SCAN+rVV10, optB88-vdW and RPBE are single points on those structures. optB88-vdW is close kin to rev-vdW-DF2, so their agreement shows little, and RPBE has no dispersion, so it binds large fragments too weakly. A star marks what is adsorbed. Each fragment is alone in its cell on a clean face, where a film that grows is crowded and rough. Energies are electronic, with no zero-point energy unless they say so. The slab is Ru56Si56, with its lowest 56 atoms held, in a cell of 1.70 nm² by 27.5 Å, with a dipole correction. Its k-mesh is 2×2 shifted for structures and 3×3 for energies, which are extrapolated from a Gaussian smearing of 0.2 eV. Each energy had a search for lower electronic states. rev-vdW-DF2's also tested for a magnet, and the other methods have spin only where it found one. Wavenumbers are with the slab held still, so by the reduced mass the stretch of a bond to one of its atoms is too low, by up to about half where that atom is much the lighter. Reactants and products are each at their lowest found, and apart, from runs that aren't among those timed here. For a metal complex that any cycle doses, a whole silane, H2, O2, O3 and N2O, that is only among the forms in which it lands from the gas. Free molecules and solids were relaxed in rev-vdW-DF2 too, in cells and meshes of their own, and each method has one cutoff for them and the slab. Atoms count as bonded within 1.22 times the sum of their covalent radii plus 0.1 Å, and hollows of different stacking aren't told apart.", "search": "The learned potential PET-MAD began 18 scans and 40 guesses with the bonds half made, and refined the lowest, which it also tried at 24 other places. Another learned potential climbed from 32 copies of the lowest tops. DFT tried 3 of the lowest paths, and a lower one may exist. Moves between sites and conformers are taken to be faster than the step. One calculator jumped between all these structures, which is the likely cause of any warning on its trajectory's energy.", "known_errors": ["Against 15 barriers of small molecules on Ru, Rh, Ir and NiAl, derived from measurements (three are those of functionals that match molecular beams, one of them RPBE), the mean absolute error was 0.41 eV (46% of the mean size) in rev-vdW-DF2, 0.50 (55%) in r²SCAN+rVV10, 0.35 (39%) in optB88-vdW and 0.16 (18%) in RPBE. On average rev-vdW-DF2 put the 7 from the gas 0.56 eV (77%) too low, the 5 splittings on the surface 0.29 eV (31%) too low and the 3 recombinations 0.28 eV (22%) too high. In rev-vdW-DF2, 29 differences between them of over 0.2 eV (0.87 on average) were 58% off, and 86% had the right sign. So rev-vdW-DF2 missed our pass mark (0.2 eV and 25%, with differences under 50% off and 85% right in sign). RPBE met it. Trends between faces are barely tested. No measured case had a halogen, a precursor or a large ligand, or was on Mo or a silicide.", "In all 26 whole reactions that were checked against tabulated enthalpies (of metal halides, carbonyls and RuO₄), all four methods put the way from the gaseous precursor to the film too far uphill, by a mean 1.6 to 1.9 eV a molecule (47% to 57% of the mean size). Their spread doesn't show this error, and how it's shared among the steps is unknown.", "A random 162 steps were searched again on PET-MAD alone, about three times as hard and from another seed. In rev-vdW-DF2 its top was over 0.1 eV lower (about 14% of a typical barrier) in 24, and that much higher in 11. Only 10 of the lower ones were converged saddles that lead to the products, and those were at most 0.5 eV lower.", "As a test of the program alone, VASP made r²SCAN+rVV10 single points on the same structures for 1099 steps of smaller fragments without spin. Its barriers differed from our DFT code's by a mean 0.004 eV (0.6% of their mean size), and by at most 0.03."], "outcome": "The top is a saddle that was converged on DFT's forces, with a negative curvature along its mode. DFT relaxations from its two sides gave the structures before and after it. Those could stop at 0.05 eV/Å, so either may be a shelf and no true minimum.", "top_above_the_reactants_eV": {"rev-vdW-DF2": 1.01, "r²SCAN+rVV10": 1.09, "optB88-vdW": 1.11, "RPBE": 1.32, "range": "0.31 eV, 27% of their mean size (0.10 eV without RPBE)"}, "top_above_the_free_molecule_eV": {"rev-vdW-DF2": 0.21, "r²SCAN+rVV10": 0.09, "optB88-vdW": 0.22, "RPBE": 1.87, "range": "1.78 eV, 298% of their mean size (0.13 eV without RPBE)", "signs": "agree"}, "reaction_energy_eV": {"rev-vdW-DF2": -1.01, "r²SCAN+rVV10": -1.04, "optB88-vdW": -0.83, "RPBE": 0.08, "range": "1.12 eV, 151% of their mean size (0.21 eV without RPBE)", "signs": "differ, but only by RPBE's"}, "rates": {"about": "By transition-state theory, at kT/h over the highest in free energy of the top and the two sides, with no tunnelling, diffusion or count of equivalent paths. Where two fragments meet, a constant is per site, and is to be multiplied by both coverages. The adsorbate's atoms vibrate harmonically on a rigid slab, with imaginary modes and those under 50 cm⁻¹ raised to that, which understates the entropy of what is loosely bound.", "°C": [200, 300, 400], "forward": {"rev-vdW-DF2_zero_point_change_to_the_top_eV": -0.16, "rev-vdW-DF2_prefactor_over_the_top_at_300_°C_per_s": "3.6e+12", "log10_rate_constant_per_s": {"rev-vdW-DF2": [3.4, 5.1, 6.3], "r²SCAN+rVV10": [2.6, 4.4, 5.7], "optB88-vdW": [2.4, 4.2, 5.5], "RPBE": [0.1, 2.3, 3.9], "range": [3.3, 2.8, 2.4], "range_without_RPBE": [1.0, 0.9, 0.8]}}, "backward": {"rev-vdW-DF2_zero_point_change_to_the_top_eV": -0.05, "rev-vdW-DF2_prefactor_over_the_top_at_300_°C_per_s": "1.2e+14", "log10_rate_constant_per_s": {"rev-vdW-DF2": [-6.9, -3.2, -0.6], "r²SCAN+rVV10": [-8.1, -4.2, -1.4], "optB88-vdW": [-6.1, -2.5, 0.0], "RPBE": [1.3, 3.6, 5.2], "range": [9.4, 7.8, 6.6], "range_without_RPBE": [2.0, 1.7, 1.4]}}, "from_the_gas": {"about": "Of an ideal gas that is trapped at every collision, and then either leaves or takes this step, on 15 sites a nm².", "collisions_per_site_and_s_at_10_Pa": [4900.0, 4500.0, 4100.0], "log10_chance_per_collision": {"rev-vdW-DF2": [-6.0, -5.7, -5.5], "r²SCAN+rVV10": [-4.8, -4.7, -4.6], "optB88-vdW": [-6.1, -5.8, -5.6], "RPBE": [-23.8, -20.4, -18.0], "range": [19.0, 15.7, 13.4], "range_without_RPBE": [1.3, 1.1, 1.0]}}}, "in_rev-vdW-DF2": {"apart": {"Ru(dmbd)(CO)3*": "no bond to the slab", "Ru(CH3C(CH)C(CH2)CH3)(CO)3*": "Ru to 2 Ru and 2 Si; C to 1 Ru (×4)", "H*": "H to 1 Ru"}, "along_the_path": {"before": {"eV_against_the_top_on_the_structures_mesh": -1.01, "parting_C11–H12_Å": 1.11, "bonded": "no bond to the slab"}, "top": {"eV_against_the_top_on_the_structures_mesh": 0.0, "parting_C11–H12_Å": 1.84, "bonded": "C to 1 Ru; H to 1 Ru"}, "after": {"eV_against_the_top_on_the_structures_mesh": -0.04, "parting_C11–H12_Å": 2.2, "bonded": "C to 1 Ru (×2); H to 1 Ru and 1 Si"}}, "at_the_top": {"bonds_to_the_slab_Å": {"C11–Ru(s)": [2.25], "H12–Ru(s)": [1.64]}, "own_bonds_Å": {"Ru1–C2": 2.25, "Ru1–C5": 2.25, "C2–C5": 1.44, "C5–C6": 1.5, "Ru1–C10": 2.22, "C5–C10": 1.43, "Ru1–C11": 2.24, "C10–C11": 1.45, "C10–C14": 1.51, "Ru1–C18": 1.93, "C18–O19": 1.15, "Ru1–C20": 1.9, "C20–O21": 1.15, "Ru1–C22": 1.93, "C22–O23": 1.15}, "bader_charge_e": -0.23, "bader_charges_e": {"Ru1": 0.83, "C2": -0.27, "C5": -0.08, "C6": 0.03, "C10": -0.09, "C11": -0.32, "C14": 0.02, "C18": 0.94, "O19": -1.11, "C20": 0.95, "O21": -1.1, "C22": 0.94, "O23": -1.11}, "work_function_eV": {"clean": 5.13, "with_it": 4.78}, "d_band_centre_of_the_bonded_atoms_when_clean_eV": -1.32, "largest_move_of_a_slab_atom_Å": 0.2, "wavenumbers_cm-1": "455i 26 30 31 55 64 67 71 83 86 99 133 155 160 169 213 238 311 325 331 360 391 428 429 433 449 455 461 481 494 512 534 559 574 595 709 792 860 898 928 959 981 1003 1010 1089 1177 1213 1284 1351 1362 1372 1388 1417 1425 1442 1446 1841 1982 1984 2045 2756 2893 2909 2986 2996 3012 3028 3037 3106", "structure_Å": "Ru1 0.00 0.00 3.94; C2 1.61 0.54 2.47; H3 0.80 0.77 1.74; H4 2.30 1.35 2.73; C5 1.87 -0.78 2.98; C6 3.20 -1.07 3.61; H7 3.84 -1.61 2.89; H8 3.72 -0.14 3.88; H9 3.12 -1.70 4.51; C10 0.84 -1.77 2.88; C11 -0.41 -1.39 2.24; H12 -1.34 -0.13 1.27; H13 -1.23 -2.08 2.48; C14 1.01 -3.15 3.46; H15 0.04 -3.62 3.63; H16 1.56 -3.78 2.74; H17 1.58 -3.15 4.41; C18 -1.36 1.35 3.69; O19 -2.20 2.13 3.56; C20 -1.07 -1.04 5.13; O21 -1.69 -1.70 5.84; C22 0.93 0.87 5.39; O23 1.52 1.38 6.24; Ru(s) -0.66 -0.98 0.04"}}, "notes": ["Ru(dmbd)(CO)3* is taken as it lands from the gas, with no full bond from its Ru to the slab. A form with one may be much lower, and may be the one in which it lands on another face.", "Whatever has over nine atoms other than H is in a wider cell than the rest. Each energy is taken against its own cell's clean slab.", "In RPBE the reactant lies above the free molecule at this structure, so that method's rates here mean little."], "run_times": ["a search for a fragment's poses with the learned potential PET-MAD (135 atoms): 1,306 s on 16 vCPUs (AMD EPYC).", "a search for a step's saddles with the learned potential PET-MAD (135 atoms): 3,613 s on 16 vCPUs (AMD EPYC).", "rev-vdW-DF2 search for a saddle and its ends in our DFT code, with the learned potential PET-MAD choosing the steps, 2 runs (135 atoms): 1,079 to 1,803 s each on 16 vCPUs (AMD EPYC, Intel Xeon).", "rev-vdW-DF2 relaxation of a slab in our DFT code (112 atoms): 51 s on 16 vCPUs (AMD EPYC).", "rev-vdW-DF2 single point on a slab in our DFT code, with a search for lower electronic states, 3 runs (112 to 135 atoms): 35 to 531 s each on 16 vCPUs (AMD EPYC).", "r²SCAN+rVV10 single point on a slab in our DFT code, with a search for lower electronic states, 2 runs (112 to 135 atoms): 275 to 280 s each on 16 vCPUs (AMD EPYC).", "optB88-vdW single point on a slab in our DFT code, with a search for lower electronic states, 2 runs (112 to 135 atoms): 97 to 101 s each on 16 vCPUs (AMD EPYC).", "RPBE single point on a slab in our DFT code, with a search for lower electronic states, 2 runs (112 to 135 atoms): 56 to 96 s each on 16 vCPUs (AMD EPYC, Intel Xeon).", "searches for saddles and their ends with a learned potential, and not DFT (135 atoms): 23 s on one shared H100.", "rev-vdW-DF2 force constants of an adsorbate by finite differences in our DFT code, 4 runs (135 atoms): 993 to 5,718 s each on 16 vCPUs (AMD EPYC, Intel Xeon)."]}